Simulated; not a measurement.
{"material": "amorphous Si₅₀N₃₅H₁₅ at 2.273 g/cm³", "family": "covalent amorphous films", "design": {"base": "Si", "second": "N", "second_percent": 35, "third": "H", "third_percent": 15, "fourth": null, "fourth_percent": 0, "packing": 86}, "nominal_atomic_percent": {"H": 15.0, "N": 35.0, "Si": 50.0}, "method": "One cell of this glass, which learned potentials quenched from the melt and DFT then relaxed. One cell's values scatter about the glass's. Springs hindered gas molecules from forming while it was hot, and where there is Si they also hinder any O from bonding to C or H. The density is an input. So fast a quench leaves far more dangling bonds than a real film has, and the composition may really crystallise or unmix. VASP then calculated the cells in r²SCAN+rVV10 at one k-point, without spin. A cell counts as relaxed if no force is over 0.15 eV/Å. A learned potential proposes how the ions follow a strain or a field, and directions in which it slides are pinned. That can leave one cell's modulus a fifth too high. The moduli are Voigt's averages, an upper bound. Neighbours are counted within 0.4 Å of the sum of their covalent radii but not across four-membered rings, and their means are over the atoms other than hydrogen. The mean bond length averages each kind of bond's median, and leaves out bonds to hydrogen. The formation energy is from the elements' crystals and molecules, whose runs had their own cutoff and k-meshes, with no correction. The electrons' responses are plain r²SCAN's. The spectrum is of independent electrons on a finer mesh, with the empty bands raised by HSE06's shift. The index is at 633 nm, from ε∞ in a finite field, with that spectrum's dispersion. A defect's absorption can pull a cell's index below √ε∞.", "check_against_measurements": {"summary": "Against measurements on deposited films, at their measured densities, this method's mean error, and its root-mean-square error in a change, were: Young's modulus 15% high and 31% (9 cases, and 4 with no value); index 31% high and 76% (10 cases, and 7 with no value); dielectric constant κ 4% low and 23% (13 cases, and 1 with no value). Over amorphous materials of all sorts, they were 1% high and 2% for 50 bond lengths, and 1% high and 13% for 53 coordination numbers. The index did no better than predicting no change. No formation energy or thermal conductivity was compared.", "properties": {"Young's modulus": {"bar": "missed, with an error in a change of 31%, against a bar of 22% and 143% for predicting no change", "least_change_taken_as_resolved": "37%"}, "dielectric constant κ": {"bar": "missed, with an error in a change of 23%, against a bar of 15% and 40% for predicting no change", "least_change_taken_as_resolved": "27%"}, "mean bond length": {"bar": "missed, with an error in a change of 2.7% among films, against a bar of 2% and 22% for predicting no change", "least_change_taken_as_resolved": "4%"}, "mean coordination number": {"bar": "missed, with an error in a change of 13% (15% among films), against a bar of 10% and 69% for predicting no change", "least_change_taken_as_resolved": "17%"}}, "failed": {"refractive index": "an error in a change of 76%, against a bar of 3.5% and 18% for predicting no change"}}, "atoms_in_the_cell": {"H": 16, "N": 40, "Si": 56}, "density_g_per_cm3": 2.273, "youngs_modulus_gpa": 122.74, "mean_coordination": 3.542, "mean_bond_length_angstrom": 1.907, "formation_energy_ev_per_atom": -0.566, "pressure_gpa": -1.808, "static_dielectric_constant": 8.849, "refractive_index": 2.545, "bulk_modulus_gpa": 74.065, "shear_modulus_gpa": 50.147, "electronic_dielectric_constant": 5.836, "hse06_gap_between_levels_at_gamma_ev": 1.291, "failures": [], "structure_from_the_learned_potential": {"cubic_cell_side_angstrom": 11.623, "positions_angstrom": {"H": [[1.941, 2.873, 3.403], [3.194, 8.562, 9.341], [1.486, 10.443, 9.092], [2.083, 0.588, 7.538], [10.277, 8.336, 1.838], [4.573, 0.503, 9.081], [10.781, 6.238, 1.857], [6.029, 8.246, 10.782], [2.676, 6.841, 2.488], [1.705, 3.682, 11.373], [1.603, 10.648, 11.274], [3.632, 1.885, 1.629], [2.637, 2.29, 7.852], [3.536, 5.794, 8.927], [5.205, 11.538, 11.349], [5.995, 4.599, 11.061]], "N": [[2.91, 7.365, 7.052], [10.854, 9.181, 5.539], [6.891, 7.618, 5.843], [8.175, 9.415, 4.683], [8.564, 4.343, 6.477], [8.312, 4.667, 9.447], [1.807, 4.701, 7.313], [7.615, 0.821, 7.97], [10.607, 7.611, 7.718], [9.781, 2.452, 8.306], [8.941, 4.568, 3.652], [9.715, 8.016, 1.056], [6.099, 5.329, 7.305], [5.931, 2.797, 6.552], [8.893, 9.898, 7.35], [1.155, 6.608, 9.277], [5.42, 8.015, 8.221], [7.823, 7.414, 8.8], [10.142, 6.605, 10.286], [9.554, 6.74, 5.202], [6.423, 4.747, 4.533], [10.806, 4.911, 8.11], [9.66, 9.168, 10.05], [4.642, 6.285, 0.82], [5.299, 2.331, 3.644], [6.227, 10.426, 6.602], [9.15, 0.32, 10.304], [3.449, 3.268, 5.518], [11.22, 4.49, 5.413], [7.747, 7.045, 3.043], [3.855, 4.644, 3.111], [3.508, 10.072, 7.342], [4.294, 0.544, 5.534], [5.998, 3.055, 9.154], [0.578, 8.248, 11.47], [6.466, 4.68, 2.044], [7.586, 6.494, 0.122], [7.13, 10.123, 9.371], [0.797, 6.907, 5.265], [4.879, 0.718, 8.14]], "Si": [[9.368, 8.6, 8.407], [6.876, 4.294, 6.104], [6.2, 1.763, 8.008], [8.666, 1.514, 9.168], [5.397, 11.054, 1.132], [10.023, 1.52, 3.266], [9.467, 10.167, 5.678], [7.576, 10.018, 1.085], [6.522, 8.533, 9.433], [9.303, 4.102, 8.114], [1.041, 11.468, 4.296], [1.402, 9.604, 0.692], [4.76, 2.166, 5.285], [3.038, 3.53, 7.172], [2.179, 7.989, 5.566], [8.066, 7.696, 1.413], [3.734, 9.329, 1.593], [11.217, 1.831, 7.444], [8.205, 7.67, 4.644], [9.654, 3.596, 2.384], [6.45, 9.284, 5.318], [5.424, 4.022, 3.284], [3.788, 8.515, 7.997], [3.441, 11.421, 4.167], [5.173, 4.057, 7.996], [3.871, 7.635, 11.604], [0.755, 5.358, 4.412], [2.327, 6.131, 8.12], [7.455, 10.747, 7.785], [1.862, 10.766, 7.698], [0.1, 10.598, 2.338], [3.344, 5.675, 1.823], [6.531, 6.983, 7.388], [8.466, 10.365, 10.528], [11.523, 5.008, 2.181], [2.617, 3.982, 4.153], [9.546, 1.122, 0.2], [6.16, 5.53, 0.572], [9.437, 11.241, 2.095], [1.561, 4.928, 0.564], [11.123, 6.398, 8.861], [8.132, 2.795, 0.747], [10.495, 8.084, 11.161], [7.486, 5.34, 3.268], [1.62, 6.933, 10.957], [4.068, 9.098, 4.069], [0.214, 4.067, 6.999], [8.445, 6.225, 10.163], [9.592, 4.969, 5.187], [0.828, 9.846, 5.844], [11.534, 1.127, 1.419], [10.638, 0.72, 5.373], [7.489, 3.259, 10.129], [4.526, 1.123, 2.554], [10.894, 7.54, 5.945], [4.686, 11.2, 6.889]]}}, "structure_relaxed_by_dft": {"cubic_cell_side_angstrom": 11.623, "positions_angstrom": {"H": [[1.931, 2.831, 3.413], [3.099, 8.582, 9.301], [1.56, 10.607, 9.106], [2.17, 0.593, 7.348], [10.332, 8.242, 1.846], [4.341, 0.686, 8.97], [10.719, 6.206, 1.902], [6.521, 8.36, 10.951], [2.653, 6.86, 2.504], [1.725, 3.699, 11.397], [1.597, 10.668, 11.277], [3.684, 1.888, 1.589], [2.671, 2.282, 7.889], [3.546, 5.766, 8.927], [5.228, 11.559, 11.344], [5.955, 4.664, 10.997]], "N": [[2.937, 7.339, 7.028], [10.866, 9.18, 5.565], [6.889, 7.623, 5.85], [8.172, 9.425, 4.687], [8.549, 4.348, 6.483], [8.311, 4.671, 9.459], [1.811, 4.677, 7.292], [7.606, 0.822, 7.949], [10.593, 7.602, 7.73], [9.79, 2.456, 8.332], [8.933, 4.58, 3.659], [9.734, 8.021, 1.056], [6.094, 5.348, 7.318], [5.924, 2.806, 6.542], [8.875, 9.886, 7.345], [1.162, 6.588, 9.258], [5.417, 8.035, 8.249], [7.816, 7.41, 8.798], [10.15, 6.601, 10.292], [9.557, 6.74, 5.213], [6.414, 4.752, 4.533], [10.801, 4.901, 8.104], [9.631, 9.153, 10.053], [4.636, 6.289, 0.865], [5.299, 2.33, 3.635], [6.214, 10.429, 6.589], [9.112, 0.312, 10.298], [3.441, 3.246, 5.517], [11.213, 4.478, 5.427], [7.757, 7.049, 3.047], [3.834, 4.632, 3.113], [3.495, 10.069, 7.321], [4.295, 0.534, 5.509], [6.012, 3.084, 9.147], [0.598, 8.263, 11.453], [6.46, 4.676, 2.038], [7.599, 6.469, 0.146], [7.115, 10.123, 9.351], [0.796, 6.89, 5.263], [4.898, 0.708, 8.129]], "Si": [[9.338, 8.585, 8.409], [6.863, 4.309, 6.112], [6.197, 1.776, 8.01], [8.647, 1.52, 9.154], [5.377, 11.022, 1.116], [9.947, 1.489, 3.305], [9.48, 10.181, 5.684], [7.566, 10.016, 1.074], [6.493, 8.537, 9.509], [9.292, 4.099, 8.117], [1.014, 11.47, 4.308], [1.409, 9.611, 0.691], [4.77, 2.159, 5.279], [3.052, 3.512, 7.177], [2.185, 7.972, 5.562], [8.077, 7.698, 1.412], [3.712, 9.276, 1.497], [11.287, 1.748, 7.572], [8.217, 7.674, 4.648], [9.617, 3.56, 2.412], [6.454, 9.281, 5.317], [5.413, 4.028, 3.281], [3.774, 8.515, 7.995], [3.406, 11.439, 4.149], [5.159, 4.099, 8.02], [4.016, 7.612, 11.394], [0.73, 5.336, 4.418], [2.332, 6.113, 8.099], [7.436, 10.744, 7.779], [1.866, 10.81, 7.67], [0.069, 10.496, 2.385], [3.329, 5.694, 1.834], [6.536, 7.01, 7.412], [8.434, 10.353, 10.514], [11.499, 4.979, 2.179], [2.609, 3.947, 4.151], [9.545, 1.14, 0.155], [6.134, 5.535, 0.563], [9.416, 11.204, 2.146], [1.537, 4.958, 0.556], [11.123, 6.383, 8.866], [8.1, 2.752, 0.767], [10.512, 8.088, 11.155], [7.473, 5.344, 3.266], [1.676, 6.958, 10.937], [4.019, 9.113, 4.002], [0.206, 4.016, 7.018], [8.451, 6.224, 10.179], [9.589, 4.968, 5.197], [0.843, 9.829, 5.85], [11.446, 1.021, 1.456], [10.667, 0.778, 5.406], [7.491, 3.269, 10.153], [4.54, 1.117, 2.542], [10.897, 7.532, 5.965], [4.673, 11.196, 6.874]]}}, "run_times": ["melt and quenches on learned NEPs in LAMMPS, and an anneal on PET-MAD-S 1.6, 6 runs (112 atoms): 2,722 to 2,880 s each on 4 vCPUs (Intel Xeon).", "r²SCAN+rVV10 relaxation in VASP, 6 runs (112 atoms): 470 to 1,614 s each on 16 vCPUs (AMD EPYC, Intel Xeon).", "r²SCAN response to a field in VASP, 4 runs (112 atoms): 1,393 to 2,874 s each on 16 vCPUs (AMD EPYC, Intel Xeon).", "r²SCAN response to a field in VASP (again, by damped steps, as the Born charges had missed their sum rule), 2 runs (112 atoms): 1,829 to 5,872 s each on 16 vCPUs (AMD EPYC, Intel Xeon).", "r²SCAN+rVV10 force constants in VASP, 4 runs (112 atoms): 749 to 994 s each on 16 vCPUs (AMD EPYC, Intel Xeon).", "r²SCAN+rVV10 elastic constants in VASP, 6 runs (112 atoms): 845 to 2,020 s each on 16 vCPUs (AMD EPYC, Intel Xeon).", "HSE06 levels in VASP, 4 runs (112 atoms): 119 to 176 s each on 16 vCPUs (AMD EPYC, Intel Xeon).", "r²SCAN optical spectrum in VASP, 4 runs (112 atoms): 587 to 906 s each on 16 vCPUs (AMD EPYC)."]}